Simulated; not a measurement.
{"formula": "Ag3TaSe2S2", "space_group": "Cmm2", "property": "large polarons", "method": {"name": "r²SCAN+rVV10, by Fröhlich's model and Feynman's solution of it, from the band masses, the Born charges and the vibrations at Γ, with the response to a field in r²SCAN", "program": "dft", "known_error": "In our tests on six simple semiconductors and halides, the electrons' coupling lay within 20% of the value that follows from measurements in five (listed by Devreese, arXiv:cond-mat/0004497) and was half of it in CuCl (whose measured phonon we took from memory), and holes, edges of d or f bands and compounds of Pb, Bi or Po weren't tested."}, "notes": ["Spin–orbit coupling is left out. Where an edge is made of the levels of Ta or Se, other than s levels, it can change that carrier's mass severalfold, and the other values change with the mass.", "Masses are in electron masses, at the polar phonons' energy from each band edge, and α is the Fröhlich coupling. The model leaves out short-range forces, which can trap a carrier whatever its α.", "Here k is in the reciprocal vectors of the cell that is given.", "The remaining notes are on the crystal's structure and ground state.", "r²SCAN+rVV10 puts Cu's and Ag's filled d levels too high, so such a compound's gap is typically 0.6 to 1.1 eV too narrow, and can close."], "structure": {"cell": {"a": 8.367, "b": 8.825, "c": 6.077}, "sites": [["Ag", "2a", 0, 0, 0], ["Ag", "4c", 0.25, 0.25, 0.4994], ["Ta", "2a", 0, 0, 0.5006], ["Se", "4d", 0.2437, 0, 0.7333], ["S", "4e", 0, 0.2138, 0.2773]], "relaxed_in": "r²SCAN+rVV10", "starting_structure": "a guess, made by putting other elements into another crystal's structure, and relaxing or resizing it with learned potentials"}, "values": {"electron_frohlich_coupling": 0.226, "electron_polaron_binding_meV": 6.8, "electron_polaron_mass_m_e": 0.57, "hole_frohlich_coupling": 0.262, "hole_polaron_binding_meV": 7.9, "hole_polaron_mass_m_e": 0.74, "mean_longitudinal_polar_phonon_meV": 30}, "ground_state": {"method": "r²SCAN+rVV10", "program": "dft", "energy_above_hull_meV_per_atom": 53, "magnetic_order": "none"}, "notes_on_the_results": {"notes": ["ε∞ is 4.89 and ε₀ is 5.25, and 1/ε∞ − 1/ε₀, as a mean over directions, is 0.0139. The longitudinal polar modes that screen most lie between 14 and 48 meV. One mean stands for them only roughly.", "Electrons, at Γ: the conductivity mass is 0.55, and α uses ⟨√m⟩² = 0.55. Summed over the polar modes, α is 0.23, and with a mean phonon of 30 meV the length √(ħ/2mω) is 15.2 Å. The polaron is bound by 6.8 meV, and its mass is 0.57. Another valley at the zone-boundary point k = (0, 0, 0.5), 0.09 eV further from the gap, is left out.", "Holes, at the zone-boundary point k = (0, 1, 0.5): the conductivity mass is 0.71, and α uses ⟨√m⟩² = 0.74, over 2 bands. Summed over the polar modes, α is 0.26, and with a mean phonon of 30 meV the length √(ħ/2mω) is 13.1 Å. The polaron is bound by 7.9 meV, and its mass is 0.74."]}, "run_times": {"this_property": ["r²SCAN+rVV10 finite-difference Γ-point phonons with their ground state (8 atoms, 105 k-points): 77 s on 16 vCPUs (AMD EPYC).", "r²SCAN DFPT permittivity and Born charges with their ground state (8 atoms, 105 k-points, further k-points of its own for the field's response): 18 s on 16 vCPUs (AMD EPYC).", "r²SCAN+rVV10 single point with band energies, 7 runs (8 atoms, 48 k-points): from 10 s (bands at 6 k-points) to 38 s (bands at 56 k-points) on 4 vCPUs (AMD EPYC), summing to 2.2 min.", "Together these used 34 vCPU-minutes."]}}